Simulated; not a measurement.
{"formula": "MgPdAgZn", "space_group": "F-43m", "property": "plasma frequency and Fermi velocity", "method": {"name": "r²SCAN", "program": "The DFT code and BoltzTraP2 26.3.1", "known_error": "In our tests on 28 metals, its plasma frequencies missed the measured ones by 13% in the median and were mostly too high, most of all in the magnets Fe and FeSn, at 1.7 and 2.6 times the measured."}, "notes": ["BoltzTraP2 interpolated the bands from 120 irreducible k-points. The sums over the Fermi surface are at 300 K, without spin–orbit coupling. The plasma frequency is Drude's, unscreened. All electrons are taken to have one mean free path λ, which isn't calculated. Correlations that make electrons heavier are left out."], "structure": {"cell": {"a": 6.291}, "sites": [["Mg", "4a", 0, 0, 0], ["Pd", "4c", 0.25, 0.25, 0.25], ["Ag", "4d", 0.75, 0.75, 0.75], ["Zn", "4b", 0.5, 0.5, 0.5]], "relaxed_in": "r²SCAN", "starting_structure": "a calculated one from the Open Quantum Materials Database"}, "values": {"plasma_frequency_eV": 8.65, "rms_fermi_velocity_1e5_m_per_s": 12.1, "resistivity_times_mean_free_path_1e-16_ohm_m2": 8.05}, "ground_state": {"method": "r²SCAN", "program": "dft", "energy_above_hull_meV_per_atom": 32, "magnetic_order": "none"}, "notes_on_the_results": {"notes": ["On their own k-mesh, these sums have 0.30 states per eV and atom at the Fermi level."]}, "run_times": {"this_property": ["r²SCAN single point with band energies, 3 runs (4 atoms, 9×9×9 k-mesh): from 8 s (bands at 56 k-points) to 17 s (bands at 320 k-points) on 4 vCPUs (AMD EPYC), summing to 35 s.", "BoltzTraP2, band interpolation and Boltzmann transport, 2 runs (4 atoms, 3 bands): 8 s (120 irreducible k-points) and 11 s (56 irreducible k-points) on 4 vCPUs (Intel Xeon).", "Together these used 3.6 vCPU-minutes."]}}